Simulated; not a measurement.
{"formula": "SrAuZn", "space_group": "C2/m", "property": "optical response and colour of a metal", "method": {"name": "r²SCAN", "program": "dft", "known_error": "In our tests on 21 metals, its reflectance near 633 nm missed the measured one by 4 percentage points in the median, but by 19 to 28 in copper, TiN and AuAl₂, and in an earlier test by 38 in VN."}, "notes": ["The spectrum is that of independent particles, without local fields or spin–orbit coupling. The free electrons' damping isn't calculated, but taken as 0.1 eV. The transitions between bands are smeared by 0.1 eV, and their lifetimes, which would smooth peaks and dips, are left out.", "A reflectance is a flat surface's at normal incidence, and the colour is that of its mirror reflection in daylight. They and ε are means over polarisations. The film is free-standing and has that mean ε, and the sunlight is AM1.5G. The sphere is far smaller than the wavelength, and a value for a range is a mean over photon energy. The dip is the lowest clear local minimum from 390 to 750 nm, and its place is only rough.", "r²SCAN puts the filled d bands of Au too high, so any transitions from them begin too low, in a true metal by some tenths of an eV.", "The lowest plasmon is taken as the first energy at which ε₁ rises through zero with an ε₂ under 2, or under 5 if that zero is sharp. The strongest peak of energy loss can lie far higher. Over 8 eV ε₁ often grazes zero, so the plasmon can be many eV wide, and another zero could have counted. Its energy hasn't been tested against measurement."], "values": {"unscreened_plasma_energy_of_free_electrons_eV": 4.44, "least_unscreened_plasma_energy_over_polarisations_eV": 3.25, "polarisation_of_plasmon_and_onset": "in the direction in which the crystal conducts best", "lowest_plasmon_eV": 8.43, "interband_onset_eV": null, "reflectance_percent": {"450 nm": 63, "550 nm": 58, "633 nm": 54, "650 nm": 54}, "permittivity_at_633_nm": {"ε1": -3.1, "ε2": 15}, "dip_in_reflectance": {"wavelength_nm": 630, "reflectance_percent": 54}, "interband_ε2": {"0.5 eV": 74, "0.75 eV": 43, "1 eV": 22, "1.25 eV": 13, "1.5 eV": 14, "2 eV": 15, "3 eV": 6.0, "5 eV": 4.8}, "plasmonic_quality_−ε1/ε2_at_633_nm": 0.21, "colour_CIELAB": {"L*": 80, "a*": -1, "b*": -5, "C*": 5}, "sunlight_absorbed_by_an_opaque_piece_percent": 36, "daylight_through_a_10_nm_film_percent": 28, "width_of_hyperbolic_range_eV": 0.0, "absorption_of_a_small_sphere_in_water_um2_per_um3": {"400 to 700 nm": 22, "700 to 1350 nm": 7.4}, "mean_interband_ε2_from_800_to_2500_nm": 29}, "structure": {"cell": {"a": 11.02, "b": 4.572, "c": 7.671, "beta": 132.07}, "sites": [["Sr", "4i", 0.0473, 0, 0.3034], ["Au", "4i", 0.3227, 0, 0.2672], ["Zn", "4i", 0.3361, 0, 0.8995]], "relaxed_in": "r²SCAN", "starting_structure": "a calculated one from the Alexandria database"}, "ground_state": {"method": "r²SCAN", "program": "dft", "energy_above_hull_meV_per_atom": 33, "magnetic_order": "none"}, "notes_on_the_results": {"notes": ["The free electrons' plasma energy is 4.44 eV (5.5 along b, 4.3 perpendicular to the bc plane and 3.2 along c). The plasmon is given for light polarised in the direction in which the crystal conducts best. That polarisation's ε₁ first rises through zero at 4.25 eV, but with an ε₂ of 3.8 that is too damped to count as a plasmon. With such a loss a zero counts only if its width is under a fifth of its energy, and this one's width is 3.96 eV. The lowest zero that is sharp, or has little loss, is the plasmon at 8.43 eV.", "Up to 8 eV, the mean ε₂ of the transitions between bands has a local peak of 4.8 at 5.0 eV. For light polarised in the direction in which the crystal conducts best, the ε₂ of the transitions between bands is already over 1 at 0.3 eV, the lowest energy that is looked at, so no onset is given. A clear window, in which it stays under 1 just above the plasmon, is looked for only where the plasmon lies under 5 eV.", "At 633 nm, by axis, ε is −6.2 + 13i along b, −5.4 + 19i nearly perpendicular to the bc plane and 2.2 + 13i at 4° from c. Depending on the polarisation, the reflectance runs from 44 to 59%, a contrast of 15 points.", "Between 0.5 and 5 eV, a small sphere of it in water absorbs with its most prominent peak at 3.56 eV, where its cross-section for each volume is 98 μm² per μm³ and ε is −3.1 + 3.1i for the polarisation that absorbs most. The sphere's plasmon needs ε₁ near −3.5 and a small ε₂.", "From 4.21 eV to 5.31 eV, ε₁ is negative for one polarisation and positive for another, and that is the widest of several such stretches. But to count as hyperbolic it has to be larger in size than ε₂ in both, and no such range is 0.05 eV wide. Within that stretch it comes nearest at 4.88 eV, where ε is −1.1 + 4.5i nearly perpendicular to the ab plane and 1.2 + 4.9i at 6° from a.", "The remaining notes are on the crystal's structure and ground state.", "The crystal lies 33 meV per atom above another structure of this formula, one from Alexandria in space group P-6m2."]}, "run_times": {"this_property": ["r²SCAN single point with independent-particle optics (6 atoms, 480 k-points, 240-point k-mesh for the optics, 93 bands, k·p interpolation between the k-points): 1.9 min on 4 vCPUs (Intel Xeon)."]}}